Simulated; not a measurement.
{"formula": "AgGeSbO5", "space_group": "C2/c", "property": "electric field gradients and quadrupole couplings", "method": {"name": "r²SCAN", "program": "dft", "known_error": "In our tests on 74 crystals, 83 quadrupole couplings of various elements lay typically 10% from the measured ones, and within 25% four times in five, though small ones can be far off."}, "notes": ["The gradients are for atoms at rest. Vzz is the tensor's principal value of largest size. A coupling is the size of eQVzz/h, for the isotope's tabulated quadrupole moment Q (Stone, IAEA, INDC(NDS)-0833, 2021). A site's number counts its element's sites in the structure's order.", "Spin–orbit coupling is left out, which can move the gradients at and beside Sb. In our tests it moved some heavy elements' by next to nothing, and Bi's in Bi₂Se₃ by over half.", "The remaining notes are on the crystal's structure and ground state.", "r²SCAN puts Cu's and Ag's filled d levels too high, so such a compound's gap is typically 0.8 to 1.5 eV too narrow, and can close."], "caution": "Some of these results are doubtful; see the notes after them.", "values": {"sites": {"Ag": {"Vzz_1e21_V_per_m2": 10.6, "asymmetry": 0.21}, "Ge": {"Vzz_1e21_V_per_m2": -2.13, "asymmetry": 0.39, "isotope": "73Ge", "quadrupole_coupling_size_MHz": 10.1, "highest_NQR_line_MHz": 1.66}, "Sb": {"Vzz_1e21_V_per_m2": -7.52, "asymmetry": 0.98, "isotope": "121Sb", "quadrupole_coupling_size_MHz": 98.7, "highest_NQR_line_MHz": 26.2}, "O1": {"Vzz_1e21_V_per_m2": 12.9, "asymmetry": 0.65, "isotope": "17O", "quadrupole_coupling_size_MHz": 7.96, "highest_NQR_line_MHz": 2.23}, "O2": {"Vzz_1e21_V_per_m2": 11.2, "asymmetry": 0.56, "isotope": "17O", "quadrupole_coupling_size_MHz": 6.93, "highest_NQR_line_MHz": 1.97}, "O3": {"Vzz_1e21_V_per_m2": 12.4, "asymmetry": 0.25, "isotope": "17O", "quadrupole_coupling_size_MHz": 7.67, "highest_NQR_line_MHz": 2.27}}}, "structure": {"cell": {"a": 6.84, "b": 8.999, "c": 7.301, "beta": 115.1}, "sites": [["Ag", "4e", 0, 0.3361, 0.25], ["Ge", "4e", 0, 0.6876, 0.25], ["Sb", "4a", 0, 0, 0], ["O", "4e", 0, 0.0754, 0.25], ["O", "8f", 0.1061, 0.2003, 0.6164], ["O", "8f", 0.1964, 0.4319, 0.9195]], "relaxed_in": "r²SCAN", "starting_structure": "a calculated one from the Alexandria database"}, "ground_state": {"method": "r²SCAN", "program": "dft", "energy_above_hull_meV_per_atom": 17, "magnetic_order": "none"}, "notes_on_the_results": {"notes": ["By Löwdin's projections, Sb's p orbital along the axis of Vzz holds 0.58 electrons, and the two across it 0.58 each on average. These counts move charge from anions to cations, so they compare only between sites with like neighbours, and to about 0.03 electron. In our tests an imbalance of under 0.2 electron followed the gradient poorly.", "Where the asymmetry is near 1, Vzz's sign and axis say little."]}, "run_times": {"this_property": ["r²SCAN single point with electric field gradients (16 atoms, 192 k-points): 7 s on 16 vCPUs (AMD EPYC).", "r²SCAN single point (16 atoms, 192 k-points): 12 s on 16 vCPUs (AMD EPYC).", "Together these used 5.1 vCPU-minutes."]}}